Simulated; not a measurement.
{"formula": "SeO2", "space_group": "P4_2/mbc", "property": "pair of antisites", "of": {"defect": "O and Se on each other's sites", "ends_as": "another defect, in which an exchanged atom lies far from the site that it was given", "charge": 0}, "method": {"name": "r²SCAN+rVV10 supercell, relaxed in a fixed cell", "program": "dft", "known_error": "It wasn't checked against measurement; in seven tests a larger cell changed it by up to 0.34 eV, and may change it by more where the two atoms aren't neighbours or leave their sites."}, "notes": ["Two nearby atoms of unlike elements, from among O and Se, were exchanged in a supercell of 96 atoms that repeats every 11.7 Å, and all atoms were relaxed in the fixed cell.", "Only the neutral defect was calculated, though in a crystal with a gap a charged one may cost less.", "An element's sites are numbered in the order in which the structure lists them.", "The remaining notes are on the crystal's structure and ground state.", "The gap in r²SCAN+rVV10 is typically 20 to 30% too narrow, by our tests."], "structure": {"cell": {"a": 8.283, "c": 5.065}, "sites": [["Se", "8h", 0.1352, 0.207, 0], ["O", "8g", 0.3622, 0.8622, 0.25], ["O", "8h", 0.0586, 0.8278, 0]], "relaxed_in": "r²SCAN+rVV10", "starting_structure": "a measured one from the Crystallography Open Database"}, "values": {"energy_to_exchange_two_nearby_atoms_eV": 4.15}, "ground_state": {"method": "r²SCAN+rVV10", "program": "dft", "energy_above_hull_meV_per_atom": 0, "magnetic_order": "none"}, "notes_on_the_results": {"notes": ["The cheapest pair that stays exchanged is O1–Se (1.80 Å), whose exchange takes 4.15 eV.", "The exchanged Se ends 0.9 Å and the exchanged O ends 0.9 Å from the site that it was given, so the energy is that of what the swap turns into, and not of a plain pair of antisites. The distances that shorten by 0.4 Å or more, to under 3.6 Å, are 1 O–Se from 2.53 to 1.74 Å, 1 O–Se from 2.83 to 2.39 Å, 1 Se–Se from 4.01 to 3.39 Å, 1 O–Se from 3.85 to 3.23 Å, 1 O–Se from 4.10 to 3.35 Å, 1 O–Se from 3.85 to 3.43 Å and 4 more, which may include new bonds. Besides, 1 O and 1 Se move by 0.9 Å.", "The crystal's gap in r²SCAN+rVV10 is 4.03 eV, and the swap leaves 2.0 electrons in it, about 0.5 eV above the valence band, and 2.0 empty states in it, about 2.5 eV above the valence band, and 2.0 empty states in it, about 3.3 eV above the valence band. Further filled levels lie up to about 0.2 eV above the valence band.", "A learned potential (PET-OMat) finds the crystal itself ready to distort, which may be its own error, so DFT started from the undistorted crystal. Other minima weren't looked for, and one may be lower. Also relaxed: O2–Se (2.73 Å), 2.11 eV higher. O2–Se (1.63 Å) and O2–Se (2.83 Å) don't count, since on relaxing one of the two atoms goes back to its own site. The relaxation kept any symmetry that the pair has, which may be all that stops its atoms from going back."]}, "run_times": {"this_property": ["The learned potential PET-OMat, relaxations of a supercell with an antisite pair, 2 runs (96 atoms, 2 defect positions): 1.9 to 2.2 min each on 16 vCPUs (AMD EPYC).", "r²SCAN+rVV10 relaxation in a fixed cell, 7 runs (96 atoms, 9 k-points): from 88 s (6 steps) to 11 min (spin-polarised, 25 steps) on 16 vCPUs (AMD EPYC), summing to 36 min.", "r²SCAN+rVV10 single point, 10 runs (96 atoms): from 77 s (16 k-points) to 3.1 min (16 k-points, spin-polarised) on 16 vCPUs (AMD EPYC), summing to 18 min.", "r²SCAN+rVV10 single point, 2 runs (24 atoms): 15 s (36 k-points) and 21 s (64 k-points) on 4 vCPUs (AMD EPYC).", "Together these used 15 vCPU-hours.", "Its runs, timed or not, include those on the perfect crystal."]}}